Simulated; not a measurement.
{"material": "amorphous SiO₂/largely crystalline HfO₂ with an oxide layer of 50% B and 50% V", "family": "dipole layers between amorphous silica and largely crystalline hafnia", "design": {"dopant": "B", "codopant": "V", "share": 50}, "added_cations_1e14_per_cm2": {"B": 3.63, "V": 3.63}, "method": "Learned potentials made this structure. NEP89 quenched the two films, and PET-MAD relaxed them, and then, with every mass set to 25 u, melted the middle of the stack at 5000 K, held it at 3200 K for 4.5 ps, cooled it to 1400 K in 9 ps and then to 100 K, and relaxed it. r²SCAN at 500 eV (PAW, Γ point, dipole correction) then relaxed it for up to 12 steps, towards 0.12 eV/Å. Atoms tagged 0 stayed where the potentials put them, and those tagged 2 moved as one body. The undoped stacks' and crystalline oxides' values were calculated beforehand in the DFT code, with the same PAW files. A threshold shift is the vacuum step of a blank, which is the same stack with a layer of HfO₂, less this stack's.", "check_against_measurements": "This method missed its check: for six elements, differences between mean shifts were 0.32 V off, where 0.25 was allowed and predicting no change gives 0.44. That supports a large change's direction, and not its size. The other quantities are unchecked. No measured shift was compared for B. No measured shift was compared for V.", "limits": "There is no silicon channel, gate metal or fixed charge, and the layer was put at the interface by hand. The potentials have no explicit long-range electrostatics. PET-MAD's energies favour large dipoles more than r²SCAN's do, so it probably exaggerates differences between layers. The slab's free faces can set its gap. The melt's height is fixed by an assumed volume for each oxide, which the added thickness mostly repeats.", "note": "This is one small glass. Its step scatters from glass to glass by 0.6 to 1.2 V, depending on the layer, so only the mean of many is a prediction. A state's shares are as the DFT code divides it among the atoms, and another division would give other shares.", "zero_of_the_shifts": "The blank only adds HfO₂ to HfO₂, which should shift nothing, yet its vacuum step lies 0.26 ± 0.05 V from that of the stack with no layer, for an unknown cause. So the zero of these shifts is unsure by about that much, and those from the blank were mostly more negative than the measured ones. This layer's mean shift is negative from the blank and positive from the stack with no layer, so the calculation doesn't show which way it moves a threshold.", "threshold_shift_of_all_cells_V": {"mean": -0.164, "standard_error": 0.074, "cells": 119, "mean_from_the_stack_with_no_layer": 0.111}, "r2SCAN": {"vacuum_step_hafnia_less_silica_eV": -1.436, "slab_gap_eV": 1.53, "highest_filled_state_shares": {"Si": 0.0, "O": 0.97, "Hf": 0.02, "B": 0.0, "V": 0.01}, "lowest_empty_state_shares": {"Si": 0.0, "O": 0.24, "Hf": 0.03, "B": 0.01, "V": 0.72}, "threshold_shift_V": -0.43, "largest_force_left_eV_per_angstrom": 0.082, "dopants": {"B": {"effective_coordination_number": 2.98, "oxygen_bond_angstrom": 1.37, "share_of_its_oxygens_on_Si": 0.33, "share_of_its_oxygens_on_Hf": 0.5}, "V": {"effective_coordination_number": 4.24, "oxygen_bond_angstrom": 1.747, "share_of_its_oxygens_on_Si": 0.17, "share_of_its_oxygens_on_Hf": 0.78}}, "Si_O_Si_bridges": 44, "oxygens_on_one_Si": 8, "O_O_bonds": 0}, "structure_from_the_learned_potentials": {"cell_angstrom": [10.5, 10.5, 29.0], "elements": "Si O O O O Si O Si O O O O O O O O Si O O O O Si Si O Si Si Si Si O O O O O O O O O Si O O O Si Si O O O Si O Si Si Si Si O O Si O O O O O O O Si Si O O Si Si O Si O O O O O O O Hf O O O O O O Hf Hf Hf Hf Hf Hf Hf O O Hf Hf Hf Hf Hf Hf Hf Hf Hf Hf O O O O O Hf O O O Hf O O Hf O O O O O O O O O O O O O Hf O O Hf O O O O O Hf O O O O O O B O O O O V O B O O O O B O V B O V O V O O O", "tags": "000001100110010111111111100010001000000110111110011101001001010011111110221112121112121112222121111112212212211121221112221222122211222211122112111111111111111111111111", "positions_angstrom": [[9.438, 1.567, 7.226], [3.667, 6.087, 7.386], [10.252, 8.343, 5.606], [7.912, 2.169, 7.379], [0.241, 3.894, 8.507], [1.269, 7.025, 11.096], [6.492, 2.467, 13.425], [0.986, 3.529, 7.134], [6.335, 0.138, 7.141], [7.038, 5.513, 10.954], [4.243, 10.031, 10.714], [3.45, 8.221, 8.909], [4.907, 9.695, 5.249], [1.299, 1.957, 10.738], [9.073, 8.654, 8.105], [0.724, 4.437, 14.453], [1.791, 4.97, 13.345], [6.27, 0.763, 11.453], [1.329, 5.84, 9.952], [2.56, 1.378, 13.083], [2.578, 7.974, 11.263], [6.423, 6.93, 10.486], [7.274, 1.761, 12.185], [1.144, 6.228, 12.51], [10.431, 5.122, 9.505], [6.342, 1.71, 7.496], [2.511, 9.424, 8.319], [1.383, 8.343, 5.809], [9.243, 8.991, 13.207], [2.467, 2.821, 7.256], [5.47, 8.047, 7.189], [5.261, 2.635, 6.68], [7.695, 2.904, 11.095], [9.355, 0.16, 6.446], [1.267, 4.969, 6.46], [10.402, 2.577, 6.37], [9.43, 6.233, 8.846], [3.481, 10.419, 5.661], [10.253, 1.352, 8.62], [1.694, 10.255, 9.408], [5.513, 6.496, 9.214], [2.72, 5.62, 6.139], [2.519, 2.322, 11.761], [9.616, 4.63, 10.832], [5.647, 1.544, 9.041], [5.357, 7.715, 11.435], [6.75, 3.996, 13.853], [7.583, 8.795, 5.861], [6.082, 9.27, 6.325], [5.006, 0.99, 10.463], [4.027, 8.664, 11.633], [9.195, 7.719, 9.443], [2.229, 6.995, 5.375], [10.079, 0.011, 11.004], [9.071, 9.065, 6.517], [2.196, 9.582, 5.09], [8.527, 0.991, 12.813], [1.453, 8.596, 7.415], [3.56, 4.339, 5.473], [7.73, 7.86, 10.159], [3.37, 10.364, 7.301], [10.427, 7.87, 10.557], [4.518, 7.212, 8.198], [3.714, 2.834, 6.16], [4.047, 0.536, 17.461], [8.066, 4.529, 13.056], [9.727, 10.432, 12.61], [8.135, 4.432, 11.433], [2.253, 3.834, 12.265], [0.542, 0.776, 9.933], [3.934, 2.118, 10.971], [3.457, 1.497, 5.23], [0.302, 9.88, 21.883], [3.806, 2.106, 22.091], [0.315, 8.461, 18.19], [0.212, 0.848, 17.882], [3.931, 8.523, 18.436], [7.305, 0.634, 23.472], [6.845, 4.304, 17.878], [7.301, 9.879, 21.885], [2.061, 8.762, 20.222], [10.342, 4.152, 18.04], [1.67, 3.584, 20.079], [5.553, 7.04, 23.903], [8.756, 7.912, 18.154], [3.804, 0.632, 23.47], [7.283, 4.852, 19.823], [7.456, 0.012, 19.841], [2.12, 1.259, 17.21], [2.053, 8.471, 22.368], [9.054, 3.224, 22.387], [9.052, 4.598, 23.856], [2.055, 1.784, 23.907], [0.384, 9.962, 19.68], [5.554, 8.47, 22.367], [9.505, 2.297, 18.504], [2.175, 7.509, 18.002], [0.012, 5.263, 16.125], [3.81, 10.036, 19.743], [6.667, 6.071, 16.125], [2.793, 4.31, 18.605], [7.303, 5.89, 23.482], [3.803, 5.891, 23.481], [3.956, 6.116, 18.452], [9.053, 7.039, 23.902], [5.552, 9.845, 23.834], [5.931, 3.27, 20.292], [2.051, 4.598, 23.856], [5.554, 3.222, 22.388], [2.866, 8.429, 16.045], [5.75, 6.133, 20.261], [2.183, 0.583, 19.275], [0.303, 5.89, 23.48], [9.065, 8.828, 20.151], [3.801, 4.63, 21.902], [0.304, 0.634, 23.47], [9.298, 0.866, 20.003], [7.468, 1.855, 18.481], [4.134, 2.856, 18.909], [0.302, 4.632, 21.901], [5.553, 4.598, 23.856], [7.304, 4.632, 21.901], [8.968, 3.566, 20.201], [0.304, 2.108, 22.092], [9.056, 9.843, 23.835], [2.052, 7.04, 23.901], [1.65, 5.941, 16.887], [3.804, 7.354, 22.086], [0.302, 7.353, 22.084], [9.054, 8.469, 22.368], [8.737, 6.174, 16.892], [6.547, 7.092, 17.975], [2.055, 3.222, 22.387], [9.054, 1.782, 23.909], [7.303, 7.353, 22.084], [7.305, 2.108, 22.093], [5.86, 1.729, 16.408], [8.746, 2.581, 16.557], [0.066, 5.043, 19.89], [5.556, 1.783, 23.91], [2.054, 9.845, 23.836], [1.614, 6.121, 19.396], [7.525, 9.501, 18.238], [3.799, 9.879, 21.882], [5.389, 4.854, 13.609], [4.404, 5.169, 14.563], [4.791, 5.25, 15.86], [8.828, 8.743, 16.14], [5.383, 7.692, 15.431], [10.356, 6.962, 14.944], [5.212, 7.219, 19.072], [4.956, 10.309, 15.402], [5.134, 2.357, 19.645], [8.838, 6.177, 19.582], [7.654, 6.911, 14.545], [3.909, 8.887, 13.263], [0.466, 0.384, 13.524], [4.952, 0.657, 16.453], [2.174, 3.17, 17.125], [9.02, 7.953, 14.675], [1.656, 0.867, 13.981], [5.385, 0.979, 19.871], [4.181, 8.75, 15.031], [3.144, 5.46, 14.121], [7.123, 2.789, 16.971], [7.129, 4.133, 15.424], [5.563, 8.721, 20.208], [1.945, 0.827, 15.307]]}, "structure_after_r2SCAN": {"cell_angstrom": [10.5, 10.5, 29.0], "elements": "Si O O O O Si O Si O O O O O O O O Si O O O O Si Si O Si Si Si Si O O O O O O O O O Si O O O Si Si O O O Si O Si Si Si Si O O Si O O O O O O O Si Si O O Si Si O Si O O O O O O O Hf O O O O O O Hf Hf Hf Hf Hf Hf Hf O O Hf Hf Hf Hf Hf Hf Hf Hf Hf Hf O O O O O Hf O O O Hf O O Hf O O O O O O O O O O O O O Hf O O Hf O O O O O Hf O O O O O O B O O O O V O B O O O O B O V B O V O V O O O", "tags": "000001100110010111111111100010001000000110111110011101001001010011111110221112121112121112222121111112212212211121221112221222122211222211122112111111111111111111111111", "positions_angstrom": [[9.438, 1.567, 7.226], [3.667, 6.087, 7.386], [10.252, 8.343, 5.606], [7.912, 2.169, 7.379], [0.241, 3.894, 8.507], [1.33, 7.166, 10.968], [6.533, 2.764, 13.389], [0.986, 3.529, 7.134], [6.335, 0.138, 7.141], [7.112, 5.554, 10.856], [4.334, 10.13, 10.592], [3.45, 8.221, 8.909], [4.907, 9.695, 5.249], [1.438, 2.154, 10.522], [9.073, 8.654, 8.105], [0.858, 4.77, 14.395], [1.873, 5.181, 13.201], [6.277, 0.92, 11.521], [1.392, 5.969, 9.821], [2.521, 1.445, 12.875], [2.638, 8.107, 11.255], [6.456, 6.969, 10.447], [7.293, 1.943, 12.206], [1.138, 6.348, 12.342], [10.505, 5.172, 9.464], [6.342, 1.71, 7.496], [2.511, 9.424, 8.319], [1.383, 8.343, 5.809], [9.35, 9.206, 13.065], [2.467, 2.821, 7.256], [5.47, 8.047, 7.189], [5.261, 2.635, 6.68], [7.782, 3.002, 11.067], [9.355, 0.16, 6.446], [1.267, 4.969, 6.46], [10.402, 2.577, 6.37], [9.43, 6.233, 8.846], [3.481, 10.419, 5.661], [10.253, 1.352, 8.62], [1.723, 10.285, 9.409], [5.521, 6.506, 9.208], [2.72, 5.62, 6.139], [2.584, 2.477, 11.633], [9.75, 4.687, 10.823], [5.725, 1.604, 9.042], [5.396, 7.785, 11.384], [6.782, 4.326, 13.694], [7.583, 8.795, 5.861], [6.082, 9.27, 6.325], [5.074, 1.102, 10.451], [4.11, 8.793, 11.537], [9.212, 7.734, 9.42], [2.229, 6.995, 5.375], [10.223, 0.27, 11.076], [9.071, 9.065, 6.517], [2.196, 9.582, 5.09], [8.533, 1.18, 12.864], [1.453, 8.596, 7.415], [3.56, 4.339, 5.473], [7.757, 7.904, 10.145], [3.37, 10.364, 7.301], [10.48, 7.994, 10.456], [4.518, 7.212, 8.198], [3.714, 2.834, 6.16], [4.264, 1.289, 17.23], [8.173, 4.733, 12.967], [9.794, 10.708, 12.64], [8.246, 4.528, 11.36], [2.312, 3.961, 12.209], [0.638, 0.896, 9.897], [4.026, 2.259, 10.919], [3.457, 1.497, 5.23], [0.554, 10.848, 21.595], [4.058, 3.074, 21.804], [0.56, 9.306, 17.902], [0.432, 1.711, 17.682], [4.172, 9.332, 18.219], [7.557, 1.602, 23.184], [7.097, 5.111, 17.612], [7.553, 10.847, 21.597], [2.291, 9.678, 19.937], [10.644, 4.961, 17.856], [1.95, 4.489, 19.812], [5.805, 8.008, 23.615], [9.008, 8.733, 17.855], [4.056, 1.6, 23.183], [7.5, 5.808, 19.533], [7.649, 0.85, 19.538], [2.342, 2.09, 17.001], [2.305, 9.439, 22.08], [9.306, 4.192, 22.1], [9.304, 5.566, 23.569], [2.306, 2.752, 23.619], [0.599, 10.843, 19.408], [5.806, 9.438, 22.08], [9.719, 3.152, 18.328], [2.396, 8.362, 17.755], [0.335, 5.89, 15.95], [4.06, 10.943, 19.447], [6.808, 6.666, 15.959], [3.0, 5.192, 18.268], [7.554, 6.858, 23.194], [4.055, 6.859, 23.194], [4.294, 6.932, 18.17], [9.304, 8.007, 23.615], [5.804, 10.813, 23.547], [6.141, 4.233, 19.993], [2.303, 5.566, 23.568], [5.806, 4.19, 22.1], [3.094, 9.108, 15.821], [5.977, 7.098, 20.1], [2.422, 1.501, 19.049], [0.555, 6.858, 23.193], [9.318, 9.708, 19.867], [4.053, 5.598, 21.614], [0.556, 1.602, 23.183], [9.509, 1.729, 19.789], [7.689, 2.679, 18.321], [4.404, 3.765, 18.533], [0.554, 5.6, 21.613], [5.805, 5.566, 23.568], [7.556, 5.6, 21.614], [9.192, 4.497, 19.938], [0.556, 3.076, 21.804], [9.308, 10.811, 23.548], [2.304, 8.008, 23.613], [1.966, 6.673, 16.718], [4.055, 8.322, 21.798], [0.554, 8.321, 21.796], [9.306, 9.437, 22.08], [9.044, 6.899, 16.567], [6.868, 7.79, 17.8], [2.307, 4.19, 22.1], [9.306, 2.75, 23.622], [7.555, 8.321, 21.797], [7.557, 3.076, 21.805], [6.182, 2.311, 16.22], [8.988, 3.394, 16.37], [0.329, 5.953, 19.635], [5.808, 2.751, 23.622], [2.306, 10.813, 23.548], [1.903, 7.007, 19.174], [7.794, 10.325, 17.934], [4.051, 10.847, 21.595], [5.432, 5.142, 13.335], [4.509, 5.636, 14.268], [4.938, 5.972, 15.508], [9.035, 9.364, 15.837], [5.668, 8.415, 15.407], [10.707, 7.489, 14.682], [5.468, 8.074, 18.822], [5.095, 11.013, 15.146], [5.365, 3.29, 19.342], [9.114, 7.068, 19.286], [7.8, 7.269, 14.328], [4.108, 9.203, 13.132], [0.435, 0.672, 13.674], [5.184, 1.345, 16.217], [2.377, 3.987, 16.812], [9.208, 8.276, 14.565], [1.67, 1.191, 13.921], [5.595, 1.917, 19.603], [4.443, 9.384, 14.86], [3.221, 5.802, 13.866], [7.346, 3.512, 16.757], [7.104, 4.653, 15.251], [5.866, 9.692, 19.9], [2.074, 1.425, 15.189]]}, "run_times": ["melt and quench of 2 cells with the learned potential PET-MAD, 64 runs (168 atoms): 3,073 to 8,856 s each on 4 vCPUs (AMD EPYC, Intel Xeon).", "r²SCAN relaxation, 128 runs (168 atoms): 133 to 904 s each on 16 vCPUs (AMD EPYC, Intel Xeon).", "HSE06 single point, 4 runs (168 atoms): 426 to 1,150 s each on 16 vCPUs (AMD EPYC, Intel Xeon)."]}